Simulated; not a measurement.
{"material": "amorphous SiO₂/largely crystalline HfO₂ with an oxide layer of 75% Zr and 25% Na", "family": "dipole layers between amorphous silica and largely crystalline hafnia", "design": {"dopant": "Zr", "codopant": "Na", "share": 25}, "added_cations_1e14_per_cm2": {"Na": 1.81, "Zr": 5.44}, "method": "Learned potentials made this structure. NEP89 quenched the two films, and PET-MAD relaxed them, and then, with every mass set to 25 u, melted the middle of the stack at 5000 K, held it at 3200 K for 4.5 ps, cooled it to 1400 K in 9 ps and then to 100 K, and relaxed it. r²SCAN at 500 eV (PAW, Γ point, dipole correction) then relaxed it for up to 12 steps, towards 0.12 eV/Å. Atoms tagged 0 stayed where the potentials put them, and those tagged 2 moved as one body. The undoped stacks' and crystalline oxides' values were calculated beforehand in the DFT code, with the same PAW files. A threshold shift is the vacuum step of a blank, which is the same stack with a layer of HfO₂, less this stack's.", "check_against_measurements": "This method missed its check: for six elements, differences between mean shifts were 0.32 V off, where 0.25 was allowed and predicting no change gives 0.44. That supports a large change's direction, and not its size. The other quantities are unchecked. No measured shift was compared for Na. No measured shift was compared for Zr.", "limits": "There is no silicon channel, gate metal or fixed charge, and the layer was put at the interface by hand. The potentials have no explicit long-range electrostatics. PET-MAD's energies favour large dipoles more than r²SCAN's do, so it probably exaggerates differences between layers. The slab's free faces can set its gap. The melt's height is fixed by an assumed volume for each oxide, which the added thickness mostly repeats.", "note": "This is one small glass. Its step scatters from glass to glass by 0.6 to 1.2 V, depending on the layer, so only the mean of many is a prediction. A state's shares are as the DFT code divides it among the atoms, and another division would give other shares.", "zero_of_the_shifts": "The blank only adds HfO₂ to HfO₂, which should shift nothing, yet its vacuum step lies 0.26 ± 0.05 V from that of the stack with no layer, for an unknown cause. So the zero of these shifts is unsure by about that much, and those from the blank were mostly more negative than the measured ones.", "threshold_shift_of_all_cells_V": {"mean": -0.462, "standard_error": 0.076, "cells": 128, "mean_from_the_stack_with_no_layer": -0.198}, "r2SCAN": {"vacuum_step_hafnia_less_silica_eV": -0.093, "slab_gap_eV": 3.897, "highest_filled_state_shares": {"O": 0.96, "Si": 0.0, "Hf": 0.04, "Zr": 0.0, "Na": 0.0}, "lowest_empty_state_shares": {"O": 0.62, "Si": 0.27, "Hf": 0.02, "Zr": 0.06, "Na": 0.03}, "threshold_shift_V": -1.466, "largest_force_left_eV_per_angstrom": 0.06, "dopants": {"Na": {"effective_coordination_number": 3.49, "oxygen_bond_angstrom": 2.342, "share_of_its_oxygens_on_Si": 0.88, "share_of_its_oxygens_on_Hf": 0.38}, "Zr": {"effective_coordination_number": 5.05, "oxygen_bond_angstrom": 2.07, "share_of_its_oxygens_on_Si": 0.41, "share_of_its_oxygens_on_Hf": 0.66}}, "Si_O_Si_bridges": 38, "oxygens_on_one_Si": 19, "O_O_bonds": 0}, "structure_from_the_learned_potentials": {"cell_angstrom": [10.5, 10.5, 29.0], "elements": "O O Si O O O O Si Si O O Si O O O Si O O Si Si Si O O Si O O O Si O O Si Si O O O O O Si Si O O O Si Si O O Si O O Si O O O O O O O O O Si O Si Si O O O O Si Si O O Si O Hf O Hf O Hf Hf O O Hf Hf O O O O Hf O O O O O O O Hf O Hf O Hf O Hf O O Hf O O Hf O O O Hf O Hf O O O O O Hf O O O Hf O O O O Hf Hf O Hf Hf Hf O O O Hf O O O O O Hf O O Zr O O Zr O O O Na Zr O O Zr Zr Na O O Zr O O", "tags": "011101000101001110010010000011001100010010101110111010100001101011110111112211121121222211222112111112122111222222221111121112121221121222211222111111111111111111111", "positions_angstrom": [[2.293, 9.936, 7.181], [7.93, 0.379, 9.912], [4.24, 10.362, 11.714], [1.121, 6.113, 12.412], [10.026, 10.475, 7.386], [0.584, 5.216, 14.706], [7.614, 9.796, 6.078], [3.198, 8.731, 6.587], [0.568, 2.601, 8.654], [5.535, 1.694, 15.063], [9.346, 1.275, 5.29], [4.299, 1.984, 14.021], [1.461, 1.271, 8.662], [9.196, 4.045, 5.421], [2.743, 10.372, 17.251], [7.093, 6.19, 9.554], [5.491, 3.042, 17.312], [6.15, 9.936, 8.233], [1.002, 10.329, 8.081], [8.29, 7.163, 13.951], [3.392, 6.002, 7.463], [3.493, 7.612, 7.74], [8.014, 3.308, 19.048], [0.441, 7.893, 5.787], [5.853, 1.203, 6.272], [0.282, 7.858, 7.428], [1.754, 5.787, 7.53], [6.083, 5.442, 6.729], [6.135, 4.814, 20.115], [5.271, 0.216, 10.523], [0.398, 6.431, 8.239], [9.341, 2.633, 6.21], [8.761, 0.288, 15.554], [3.686, 4.081, 11.103], [2.081, 8.043, 5.515], [0.166, 2.857, 7.112], [4.703, 9.292, 6.105], [2.892, 4.601, 9.78], [6.062, 10.117, 6.617], [10.09, 9.16, 5.205], [2.549, 6.171, 10.214], [6.029, 2.026, 8.732], [0.652, 3.932, 13.662], [9.2, 10.286, 5.981], [0.98, 9.375, 9.365], [1.544, 3.748, 9.367], [1.194, 9.849, 10.885], [9.614, 5.577, 7.643], [10.33, 0.233, 11.21], [3.592, 4.444, 12.713], [9.783, 2.343, 9.606], [6.267, 6.156, 8.172], [6.877, 7.782, 14.54], [4.55, 5.86, 6.262], [2.663, 10.402, 11.224], [10.116, 6.56, 5.275], [7.469, 5.895, 5.955], [5.995, 3.833, 6.732], [8.076, 2.392, 7.19], [6.365, 0.538, 9.398], [4.366, 1.126, 12.699], [9.087, 5.544, 6.066], [9.116, 1.27, 10.636], [3.85, 4.76, 8.433], [1.096, 8.36, 11.57], [4.739, 9.047, 12.483], [7.452, 7.578, 10.076], [1.274, 6.804, 11.0], [6.465, 2.39, 7.215], [7.386, 4.815, 10.278], [0.139, 6.612, 9.821], [8.997, 10.069, 16.959], [4.308, 8.481, 18.626], [6.991, 1.894, 18.282], [4.605, 0.547, 21.785], [8.097, 1.809, 23.364], [1.126, 5.72, 18.307], [10.462, 5.69, 16.629], [0.977, 6.912, 19.891], [6.343, 2.96, 23.793], [2.836, 10.197, 20.132], [6.524, 3.527, 15.474], [9.843, 4.395, 22.262], [6.199, 5.405, 15.901], [4.605, 5.797, 21.78], [9.85, 0.518, 23.738], [1.094, 0.552, 21.781], [4.599, 7.056, 23.361], [0.513, 1.835, 19.204], [9.525, 8.162, 13.524], [9.853, 8.21, 23.791], [8.101, 8.525, 21.978], [4.602, 8.524, 21.973], [6.394, 9.454, 20.161], [8.099, 0.165, 18.233], [4.598, 1.809, 23.364], [3.006, 2.68, 18.067], [4.736, 6.786, 19.741], [9.367, 7.133, 19.794], [4.515, 3.702, 19.152], [8.066, 6.092, 12.782], [1.095, 1.81, 23.363], [9.866, 9.68, 20.114], [1.094, 3.276, 21.971], [1.096, 7.06, 23.358], [3.043, 1.769, 14.99], [1.166, 7.338, 16.098], [9.969, 2.025, 16.205], [6.354, 0.519, 23.736], [4.597, 3.271, 21.969], [2.847, 5.767, 23.723], [9.85, 9.647, 22.265], [8.093, 5.802, 21.781], [2.846, 4.39, 22.259], [8.095, 3.276, 21.973], [1.089, 5.8, 21.778], [6.856, 7.112, 18.782], [2.806, 4.121, 20.166], [4.318, 5.536, 18.359], [3.916, 1.475, 16.782], [2.881, 7.053, 20.306], [2.847, 8.207, 23.789], [3.999, 5.945, 13.117], [4.738, 10.394, 19.526], [5.514, 1.908, 19.678], [6.348, 5.767, 23.737], [8.653, 8.514, 17.284], [6.347, 8.209, 23.795], [2.857, 8.414, 17.162], [6.353, 9.642, 22.267], [8.105, 0.552, 21.782], [1.015, 10.446, 19.276], [8.182, 8.713, 19.413], [6.346, 4.394, 22.264], [0.25, 3.667, 17.086], [9.845, 2.961, 23.791], [2.847, 0.518, 23.732], [8.099, 7.057, 23.365], [2.846, 2.959, 23.789], [10.497, 0.195, 17.265], [1.317, 8.464, 18.606], [1.1, 8.527, 21.967], [9.844, 5.768, 23.733], [2.85, 9.643, 22.264], [8.624, 5.624, 17.569], [8.359, 2.047, 11.792], [4.512, 7.698, 13.966], [4.652, 3.535, 13.598], [4.395, 7.882, 15.938], [8.144, 5.253, 19.546], [8.059, 2.66, 16.452], [0.163, 2.608, 14.504], [10.16, 4.038, 12.404], [7.647, 1.006, 13.724], [7.199, 6.875, 16.64], [2.582, 8.306, 14.001], [2.192, 3.793, 13.194], [1.118, 3.637, 19.087], [0.897, 7.36, 14.023], [8.969, 8.517, 11.194], [7.466, 3.513, 13.783], [5.374, 0.39, 17.673], [8.243, 4.164, 12.101], [8.878, 6.503, 15.353], [10.064, 4.568, 20.134]]}, "structure_after_r2SCAN": {"cell_angstrom": [10.5, 10.5, 29.0], "elements": "O O Si O O O O Si Si O O Si O O O Si O O Si Si Si O O Si O O O Si O O Si Si O O O O O Si Si O O O Si Si O O Si O O Si O O O O O O O O O Si O Si Si O O O O Si Si O O Si O Hf O Hf O Hf Hf O O Hf Hf O O O O Hf O O O O O O O Hf O Hf O Hf O Hf O O Hf O O Hf O O O Hf O Hf O O O O O Hf O O O Hf O O O O Hf Hf O Hf Hf Hf O O O Hf O O O O O Hf O O Zr O O Zr O O O Na Zr O O Zr Zr Na O O Zr O O", "tags": "011101000101001110010010000011001100010010101110111010100001101011110111112211121121222211222112111112122111222222221111121112121221121222211222111111111111111111111", "positions_angstrom": [[2.293, 9.936, 7.181], [7.898, 0.384, 9.898], [4.156, 10.378, 11.704], [0.988, 6.096, 12.405], [10.026, 10.475, 7.386], [0.368, 5.202, 14.749], [7.614, 9.796, 6.078], [3.198, 8.731, 6.587], [0.568, 2.601, 8.654], [5.206, 1.607, 15.088], [9.346, 1.275, 5.29], [4.02, 1.91, 14.011], [1.461, 1.271, 8.662], [9.196, 4.045, 5.421], [2.316, 10.373, 17.246], [7.053, 6.184, 9.573], [5.042, 3.067, 17.246], [6.15, 9.936, 8.233], [1.002, 10.329, 8.081], [7.998, 7.146, 13.956], [3.392, 6.002, 7.463], [3.493, 7.612, 7.74], [7.512, 3.365, 19.019], [0.441, 7.893, 5.787], [5.853, 1.203, 6.272], [0.282, 7.858, 7.428], [1.754, 5.787, 7.53], [6.083, 5.442, 6.729], [5.649, 4.868, 20.109], [5.235, 0.185, 10.527], [0.398, 6.431, 8.239], [9.341, 2.633, 6.21], [8.343, 0.305, 15.545], [3.555, 4.082, 11.171], [2.081, 8.043, 5.515], [0.166, 2.857, 7.112], [4.703, 9.292, 6.105], [2.863, 4.618, 9.796], [6.062, 10.117, 6.617], [10.09, 9.16, 5.205], [2.508, 6.19, 10.227], [6.029, 2.026, 8.732], [0.396, 3.912, 13.721], [9.2, 10.286, 5.981], [0.961, 9.365, 9.346], [1.527, 3.761, 9.35], [1.121, 9.836, 10.874], [9.614, 5.577, 7.643], [10.276, 0.244, 11.183], [3.337, 4.434, 12.783], [9.773, 2.34, 9.595], [6.267, 6.156, 8.172], [6.602, 7.789, 14.564], [4.55, 5.86, 6.262], [2.595, 10.385, 11.185], [10.116, 6.56, 5.275], [7.469, 5.895, 5.955], [5.995, 3.833, 6.732], [8.076, 2.392, 7.19], [6.333, 0.535, 9.406], [4.245, 1.21, 12.609], [9.087, 5.544, 6.066], [9.071, 1.291, 10.628], [3.85, 4.76, 8.433], [0.963, 8.356, 11.54], [4.585, 9.095, 12.557], [7.446, 7.566, 10.08], [1.2, 6.796, 11.013], [6.465, 2.39, 7.215], [7.262, 4.788, 10.271], [0.104, 6.581, 9.808], [8.566, 10.088, 16.954], [3.876, 8.512, 18.679], [6.542, 1.93, 18.246], [4.134, 0.57, 21.791], [7.626, 1.832, 23.37], [0.688, 5.74, 18.36], [10.113, 5.694, 16.648], [0.517, 6.969, 19.918], [5.872, 2.983, 23.798], [2.37, 10.239, 20.136], [6.108, 3.529, 15.421], [9.372, 4.418, 22.267], [5.869, 5.418, 15.859], [4.134, 5.82, 21.785], [9.379, 0.542, 23.744], [0.623, 0.576, 21.786], [4.128, 7.08, 23.367], [0.025, 1.856, 19.16], [9.262, 8.095, 13.494], [9.382, 8.233, 23.796], [7.63, 8.548, 21.983], [4.131, 8.547, 21.978], [5.937, 9.489, 20.164], [7.655, 0.194, 18.208], [4.127, 1.832, 23.37], [2.56, 2.686, 18.011], [4.291, 6.793, 19.769], [8.907, 7.165, 19.836], [4.047, 3.732, 19.084], [7.717, 6.053, 12.82], [0.624, 1.833, 23.368], [9.407, 9.705, 20.115], [0.623, 3.3, 21.977], [0.626, 7.083, 23.363], [2.715, 1.602, 14.877], [0.853, 7.336, 16.106], [9.553, 2.04, 16.226], [5.883, 0.542, 23.741], [4.126, 3.294, 21.975], [2.376, 5.79, 23.729], [9.379, 9.67, 22.27], [7.622, 5.826, 21.786], [2.375, 4.413, 22.264], [7.624, 3.299, 21.979], [0.618, 5.823, 21.783], [6.432, 7.127, 18.762], [2.362, 4.098, 20.158], [3.846, 5.591, 18.349], [3.487, 1.457, 16.749], [2.427, 7.065, 20.312], [2.376, 8.23, 23.795], [3.755, 5.93, 13.185], [4.278, 10.446, 19.556], [5.058, 1.964, 19.652], [5.877, 5.791, 23.743], [8.245, 8.532, 17.295], [5.876, 8.232, 23.8], [2.466, 8.419, 17.225], [5.882, 9.666, 22.272], [7.634, 0.575, 21.788], [0.552, 10.474, 19.286], [7.723, 8.742, 19.427], [5.875, 4.417, 22.269], [-0.184, 3.687, 17.098], [9.374, 2.984, 23.796], [2.376, 0.541, 23.737], [7.628, 7.08, 23.371], [2.375, 2.982, 23.795], [10.069, 0.201, 17.266], [0.868, 8.497, 18.61], [0.629, 8.55, 21.973], [9.373, 5.792, 23.739], [2.38, 9.666, 22.27], [8.27, 5.663, 17.593], [8.278, 2.043, 11.774], [4.249, 7.709, 14.03], [4.338, 3.514, 13.738], [4.03, 7.938, 15.962], [7.681, 5.293, 19.558], [7.643, 2.686, 16.427], [-0.142, 2.602, 14.552], [9.894, 4.111, 12.482], [7.287, 1.004, 13.678], [6.876, 6.874, 16.648], [2.307, 8.271, 13.939], [1.922, 3.753, 13.188], [0.647, 3.66, 19.12], [0.646, 7.317, 14.04], [8.874, 8.594, 11.244], [7.11, 3.419, 13.743], [4.92, 0.416, 17.689], [7.986, 4.138, 12.149], [8.582, 6.48, 15.351], [9.58, 4.567, 20.141]]}, "run_times": ["melt and quench of 2 cells with the learned potential PET-MAD, 64 runs (165 atoms): 2,110 to 6,546 s each on 4 vCPUs (AMD EPYC, Intel Xeon).", "r²SCAN relaxation, 128 runs (165 atoms): 109 to 1,124 s each on 16 vCPUs (AMD EPYC, Intel Xeon).", "HSE06 single point, 4 runs (165 atoms): 453 to 757 s each on 16 vCPUs (AMD EPYC)."]}